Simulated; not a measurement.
{"formula": "Sr4CaO5", "space_group": "I4/m", "property": "electric field gradients and quadrupole couplings", "method": {"name": "r²SCAN", "program": "dft", "known_error": "In our tests on 74 crystals, 83 quadrupole couplings of various elements lay typically 10% from the measured ones, and within 25% four times in five, though small ones can be far off."}, "notes": ["The gradients are for atoms at rest. Vzz is the tensor's principal value of largest size. A coupling is the size of eQVzz/h, for the isotope's tabulated quadrupole moment Q (Stone, IAEA, INDC(NDS)-0833, 2021). A site's number counts its element's sites in the structure's order.", "The remaining notes are on the crystal's structure and ground state.", "The gap in r²SCAN is typically 20 to 30% too narrow, by our tests."], "values": {"sites": {"Sr": {"Vzz_1e21_V_per_m2": 2.65, "asymmetry": 0.47, "isotope": "87Sr", "quadrupole_coupling_size_MHz": 19.5, "highest_NQR_line_MHz": 3.19}, "Ca": {"Vzz_1e21_V_per_m2": 1.78, "asymmetry": 0.0, "isotope": "43Ca", "quadrupole_coupling_size_MHz": 1.75, "highest_NQR_line_MHz": 0.375}, "O1": {"Vzz_1e21_V_per_m2": 2.23, "asymmetry": 0.0, "Vzz_axis": "along c (towards a neighbouring Ca)", "isotope": "17O", "quadrupole_coupling_size_MHz": 1.38, "highest_NQR_line_MHz": 0.415}, "O2": {"Vzz_1e21_V_per_m2": 1.01, "asymmetry": 0.06, "Vzz_axis": "at right angles to c (along its bonds to Ca and Sr)", "isotope": "17O", "quadrupole_coupling_size_MHz": 0.628, "highest_NQR_line_MHz": 0.188}}}, "structure": {"cell": {"a": 8.044, "c": 5.101}, "sites": [["Sr", "8h", 0.2021, 0.3995, 0], ["Ca", "2a", 0, 0, 0], ["O", "2b", 0, 0, 0.5], ["O", "8h", 0.0952, 0.7102, 0]], "relaxed_in": "r²SCAN", "starting_structure": "a calculated one from the Alexandria database"}, "ground_state": {"method": "r²SCAN", "program": "dft", "energy_above_hull_meV_per_atom": 20, "magnetic_order": "none"}, "notes_on_the_results": {"notes": ["By Löwdin's projections, O1's p orbital along the axis of Vzz holds 1.65 electrons, and the two across it 1.69 each on average; O2's p orbital along the axis of Vzz holds 1.66 electrons, and the two across it 1.68 each on average. These counts move charge from anions to cations, so they compare only between sites with like neighbours, and to about 0.03 electron. In our tests an imbalance of under 0.2 electron followed the gradient poorly."]}, "run_times": {"this_property": ["r²SCAN single point with electric field gradients (10 atoms, 256 k-points): 8 s on 4 vCPUs (AMD EPYC).", "r²SCAN single point (10 atoms, 256 k-points): 10 s on 4 vCPUs (AMD EPYC).", "Together these used 72 vCPU-seconds."]}}